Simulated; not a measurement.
{"formula": "Ca2Au15In2", "space_group": "R-3m", "property": "orbital make-up of the electronic states", "method": {"name": "r²SCAN, with Löwdin's projections of the states", "program": "our DFT code", "known_error": "In our tests on 61 crystals, our DFT code and VASP agreed within 0.05 eV on a centre and 1 point on a share nine times in ten, but another choice of orbitals often changes a share by 10 to 60% of itself, and typically moves a centre by 0.1 eV, or by 0.3 for an early metal's d and 0.7 for a metal's p."}, "notes": ["Our DFT code projects the states on free atoms' orbitals, made orthogonal by Löwdin's method, and our own script averages over energy, so counts and shares are approximate.", "A shell's centre is the mean energy of the middle 80% of its filled states, over all its element's atoms, and its marks are the means around their 10% and 90% points. Its count includes its share of the bonds, so a formally empty shell has one too.", "Energies are from the Fermi level, and states are counted down to −12 eV, or −17 for In 5s and In 5p. A shell may have gaps between its marks, so its centre is a mean and needn't be a level. Weight in a distant band can pull a mark far out, and the centre too.", "Densities of states are of both spins, and are converged to about 5%, except beside narrow peaks and in dips. Those at the Fermi level are averaged over about 0.1 eV, so beside a steep edge they take in its tail.", "The empty d shell of Ca is projected on for the shares, and not for the counts.", "The d shell of Ca is wide enough to take in part of the neighbours' states, so its weight at the Fermi level can be too high.", "These states are calculated without spin–orbit coupling, which would split Au 5d and In 5p."], "caution": "Some of these results are doubtful; see the notes after them.", "structure": {"cell": {"a": 9.647, "c": 14.201}, "sites": [["Ca", "6c", 0, 0, 0.3546], ["Au", "9d", 0.5, 0, 0.5], ["Au", "18f", 0.3268, 0, 0], ["Au", "18h", 0.1634, 0.8366, 0.4939], ["In", "6c", 0, 0, 0.1009]], "relaxed_in": "r²SCAN", "starting_structure": "a calculated one from the Alexandria database"}, "values": {"filled_shells": {"Au 5d": {"electrons_per_atom": 9.8, "centre_eV": -4.54, "lower_mark_eV": -6.4, "upper_mark_eV": -2.7}, "In 5s": {"electrons_per_atom": 1.5, "centre_eV": -5.29, "lower_mark_eV": -8.6, "upper_mark_eV": -1.3}, "In 5p": {"electrons_per_atom": 2.3, "centre_eV": -3.69, "lower_mark_eV": -7.4, "upper_mark_eV": -0.3}}, "states_at_the_fermi_level_per_eV_per_atom": 0.37, "mean_states_per_eV_per_atom_in_ranges_from_the_fermi_level": {"−1.5 to 0 eV": 0.28, "−0.3 to 0 eV": 0.32, "0 to 0.3 eV": 0.35, "0 to 1.5 eV": 0.35}, "shares_at_the_fermi_level_percent": {"In 5p": 25, "Au 5d": 23, "Ca 3d": 8, "In 5s": 2, "the rest": 42}, "states_at_the_fermi_level_per_eV_per_atom_of_its_element": {"Ca 3d": 0.28, "Au 5d": 0.11, "In 5s": 0.065, "In 5p": 0.87}}, "ground_state": {"method": "r²SCAN", "program": "our DFT code", "energy_above_hull_meV_per_atom": 44, "magnetic_order": "none"}, "notes_on_the_results": {"notes": ["Within 1.5 eV of the Fermi level the density of states, per eV and atom and averaged over about 0.1 eV, is highest (0.40) at +0.35 eV. Within 1.5 eV of the Fermi level it is lowest (0.23) at −1.20 eV.", "The rest of the states lies in shells that aren't named, such as most elements' outer s, or in no orbital, as between the atoms. At the Fermi level it is so large that the named shells are a poor description. Most metals' empty p shells aren't projected on, so their neighbours' counts and shares take in part of that weight."]}, "run_times": {"this_property": ["Our DFT code, r²SCAN single point with density of states, 2 runs (19 atoms, 5×5×5 k-mesh, 9×9×9 k-mesh for the density of states): 80 to 96 s each on 16 vCPUs (Intel Xeon).", "Of these, the runs added for the analysis of the shells (methods run: r²SCAN) used 26 vCPU-minutes.", "Of these, the runs added for the analysis of the Fermi level (methods run: r²SCAN) used 21 vCPU-minutes.", "A calculation may also rest on runs that weren't added for it."]}}